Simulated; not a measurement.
{"formula": "ZrPdZn", "space_group": "P-62m", "property": "Bader charges", "method": {"name": "r²SCAN, with Bader's analysis of the density", "program": "our DFT code", "known_error": "In our tests on over 100 crystals, our DFT code's and VASP's mean charges of an element differed by 0.01 e in the median, and by about 0.3 e at most, in perchlorates, where our DFT code's match a calculation with all the electrons."}, "notes": ["Sites are numbered by element in the order of the structure's list, and are given only where an element's atoms differ by 0.05 e or more.", "A Bader charge is not an oxidation state: in a salt it's usually smaller, and in an alloy it also counts how the atoms share the space.", "Our own script averages the atoms' charges, and gives any maximum of the density on a bond between two like atoms of a non-metal or metalloid to those atoms.", "Electrons between the atoms, as in an electride, count as an atom's unless the density has a maximum there."], "structure": {"cell": {"a": 7.198, "c": 3.456}, "sites": [["Zr", "3f", 0.3975, 0, 0], ["Pd", "1a", 0, 0, 0], ["Pd", "2d", "1/3", "2/3", 0.5], ["Zn", "3g", 0.7314, 0, 0.5]], "relaxed_in": "r²SCAN", "starting_structure": "a calculated one from the Open Quantum Materials Database"}, "values": {"mean_charges_e": {"Zr": 1.63, "Pd": -1.44, "Zn": -0.19}, "charges_of_unlike_sites_e": {"Pd1": -1.11, "Pd2": -1.61}, "mean_basin_volumes_Å3": {"Zr": 14.5, "Pd": 21.6, "Zn": 15.6}}, "ground_state": {"method": "r²SCAN", "program": "our DFT code", "energy_above_hull_meV_per_atom": 0, "magnetic_order": "none"}, "notes_on_the_results": {"notes": ["The remaining notes are on the crystal's structure and ground state.", "An estimate puts this formula's other structure higher. It rests on a stored DFT result in VASP's r²SCAN, shifted by a fit to the scale of our DFT code's r²SCAN. Only the shift depends on a structure that a learned potential relaxed."]}, "run_times": {"this_property": ["Our DFT code, r²SCAN single point with Bader charges (9 atoms, 686 k-points): 58 s on 4 vCPUs (Intel Xeon)."]}}